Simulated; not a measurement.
{"formula": "AcSbOSe2", "space_group": "P4/nmm", "property": "electric field gradients and quadrupole couplings", "method": {"name": "r²SCAN+rVV10", "program": "dft", "known_error": "In our tests on 74 crystals, 83 quadrupole couplings of various elements lay typically 10% from the measured ones, and within 25% four times in five, though small ones can be far off."}, "notes": ["The gradients are for atoms at rest. Vzz is the tensor's principal value of largest size. A coupling is the size of eQVzz/h, for the isotope's tabulated quadrupole moment Q (Stone, IAEA, INDC(NDS)-0833, 2021). A site's number counts its element's sites in the structure's order.", "Spin–orbit coupling is left out, which can move the gradients at and beside Sb. In our tests it moved some heavy elements' by next to nothing, and Bi's in Bi₂Se₃ by over half.", "We haven't compared a gradient at Ac with measurement, so the known error doesn't cover it.", "The remaining notes are on the crystal's structure and ground state.", "With spin–orbit coupling a gap in r²SCAN+rVV10 is usually too narrow, so it needn't be nearer the real one than the gap without."], "caution": "The crystal's structure or ground state is in some doubt; see the notes after the results.", "values": {"sites": {"Ac": {"Vzz_1e21_V_per_m2": 20.6, "asymmetry": 0.0}, "Sb": {"Vzz_1e21_V_per_m2": -18.8, "asymmetry": 0.0, "Vzz_axis": "along c (towards a neighbouring Se)", "isotope": "121Sb", "quadrupole_coupling_size_MHz": 247, "highest_NQR_line_MHz": 74.0}, "O": {"Vzz_1e21_V_per_m2": 1.07, "asymmetry": 0.0, "isotope": "17O", "quadrupole_coupling_size_MHz": 0.665, "highest_NQR_line_MHz": 0.199}, "Se1": {"Vzz_1e21_V_per_m2": -34.9, "asymmetry": 0.0}, "Se2": {"Vzz_1e21_V_per_m2": 28.5, "asymmetry": 0.0}}}, "structure": {"origin_choice": 2, "cell": {"a": 4.153, "c": 14.542}, "sites": [["Ac", "2c", 0.25, 0.25, 0.0905], ["Sb", "2c", 0.25, 0.25, 0.6279], ["O", "2a", 0.75, 0.25, 0], ["Se", "2c", 0.25, 0.25, 0.3911], ["Se", "2c", 0.25, 0.25, 0.8015]], "relaxed_in": "r²SCAN+rVV10", "starting_structure": "a calculated one from the Alexandria database"}, "ground_state": {"method": "r²SCAN+rVV10", "program": "dft", "energy_above_hull_meV_per_atom": 0, "magnetic_order": "none"}, "notes_on_the_results": {"notes": ["By Löwdin's projections, Sb's p orbital along the axis of Vzz holds 0.87 electrons, and the two across it 0.80 each on average. These counts move charge from anions to cations, so they compare only between sites with like neighbours, and to about 0.03 electron. In our tests an imbalance of under 0.2 electron followed the gradient poorly.", "The remaining notes are on the crystal's structure and ground state.", "In r²SCAN+rVV10, a gap as narrow as this crystal's is often half the real one, or less."]}, "run_times": {"this_property": ["r²SCAN+rVV10 single point with electric field gradients (10 atoms, 243 k-points): 50 s on 4 vCPUs (Intel Xeon).", "r²SCAN+rVV10 single point (10 atoms, 243 k-points): 67 s on 4 vCPUs (Intel Xeon).", "Together these used 7.8 vCPU-minutes."]}}